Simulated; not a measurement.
{"formula": "LiAl(PO4)(OH)", "space_group": "P-1", "property": "relaxed structure and ground state", "method": {"name": "B3LYP", "program": "dft", "in_general": "The crystal is relaxed with density functional theory in a plane-wave PAW code, using B3LYP, a hybrid functional that was fitted to molecules, with a fifth of exact exchange, with spin. DFT starts from a learned potential's guess (PET-MAD or PET-OMat) where that lies near the starting structure, and from the starting structure too where the guess goes far. A few collinear magnetic orders are tried wherever a moment survives, and the relaxation keeps the starting symmetry unless such an order lowers it. All this is at 0 K, for perfectly ordered crystals, without zero-point energy, spin–orbit coupling, a Hubbard U or long-range dispersion forces. Here r²SCAN relaxes each crystal first and searches its magnetic orders. B3LYP then relaxes it again on a coarser k-mesh, and its energy is corrected to the usual mesh by the change that r²SCAN shows between the two. In HSE06, where we tested it, that leaves an error of about 2 meV per atom in an insulator, and up to 20 in a metal. Where both functionals give a crystal no moments and a gap of over 0.15 eV, and r²SCAN shows that the coarser mesh displaces its structure, that is corrected in the same way."}, "structure": {"cell": {"a": 5.066, "b": 5.222, "c": 7.112, "alpha": 106.59, "beta": 109.38, "gamma": 97.74}, "sites": [["Li", "2i", 0.2477, 0.6074, 0.1807], ["Al", "1a", 0, 0, 0], ["Al", "1b", 0, 0, 0.5], ["H", "2i", 0.3371, 0.0662, 0.345], ["P", "2i", 0.3265, 0.6422, 0.7668], ["O", "2i", 0.1281, 0.6778, 0.8928], ["O", "2i", 0.1378, 0.9568, 0.2742], ["O", "2i", 0.2615, 0.7936, 0.6082], ["O", "2i", 0.2993, 0.334, 0.66], ["O", "2i", 0.3546, 0.2437, 0.0786]], "relaxed_in": "B3LYP", "starting_structure": "a measured one from the Crystallography Open Database", "before_relaxation": {"space_group": "P-1", "cell": {"a": 5.032, "b": 5.188, "c": 7.019, "alpha": 106.62, "beta": 109.27, "gamma": 97.9}, "sites": [["Li", "2i", 0.2506, 0.6102, 0.1899], ["Al", "1a", 0, 0, 0], ["Al", "1b", 0, 0, 0.5], ["H", "2i", 0.312, 0.054, 0.348], ["P", "2i", 0.3261, 0.6418, 0.7665], ["O", "2i", 0.1221, 0.6753, 0.8897], ["O", "2i", 0.1361, 0.9581, 0.2735], ["O", "2i", 0.2627, 0.7903, 0.6035], ["O", "2i", 0.3018, 0.3326, 0.6592], ["O", "2i", 0.3562, 0.24, 0.0743]]}}, "values": {"volume_Å3_per_atom": 9.14, "density_g_per_cm3": 2.95, "formation_energy_eV_per_atom": -2.556, "band_gap_eV": 8.14, "least_direct_gap_eV": 8.16, "magnetic_order": "none"}, "measured": ["Measured at an unlisted temperature: a = 5.032 Å, b = 5.188 Å, c = 7.019 Å, α = 106.62°, β = 109.27° and γ = 97.90° (Groat et al., American Mineralogist 75, 992, 1990; COD 9001290). The relaxed volume is 2.7% larger. In the measured cell, the relaxed fractional coordinates put every atom but H within 0.06 Å of its measured place, and every H within 0.15 Å. A measured place of H is often rough, above all where it was found with X-rays, which hardly see H and put it too near the atom that it is bonded to."], "notes_on_the_results": {"notes": ["Relaxed LiAl(PO₄)(OH): space group P-1, 18 atoms in the primitive cell, 9.14 Å³ per atom, 2.95 g/cm³", "Neighbours: Li has 5 O at 1.98 to 2.13 Å. Al1 and Al2 have 6 O at 1.86 to 1.93 Å [AlO₆ octahedron, angles 86 to 94°]. H has 1 O at 0.97 Å, and faces 1 O at 1.95 Å (O–H···O 160°). P has 4 O (1 at 1.53, 2 at 1.54 and 1 at 1.55 Å). O1 has 1 P at 1.55 Å, 1 Al at 1.93 Å and 2 Li at 2.06 and 2.09 Å. O2 has 1 H at 0.97 Å, 2 Al at 1.92 and 1.93 Å and 1 Li at 1.98 Å. O3 has 1 P at 1.53 Å and 1 Al at 1.92 Å (P–O–Al 141°). O4 and O5 have 1 P at 1.54 Å, 1 Al at 1.86 to 1.91 Å and 1 Li at 2.04 to 2.13 Å. The shortest Li–Li distance is 2.73 Å, Li–Al 2.93 Å and Al–Al 3.56 Å.", "DFT ends in this structure both from the starting structure and from a learned potential's guess. Those two relaxations were in r²SCAN, from whose result B3LYP went on.", "Formation energy: −2.556 eV per atom, from bcc Li (space group Im-3m), fcc Al (space group Fm-3m), H₂ molecules, black P (space group Cmce; measured enthalpies usually start from red P or else from white P, which lies higher) and O₂ molecules.", "Magnetism: no moments.", "r²SCAN had relaxed the crystal to 8.93 Å³ per atom.", "Band gap (B3LYP): 8.14 eV, indirect, from a point near k = (0.37, 0.06, −0.3) to Γ. The least direct gap is 8.16 eV, at Γ. On this structure r²SCAN's gap is 6.60 eV, and its least direct gap is 6.64 eV. Here k is in the reciprocal axes of the conventional cell."]}, "run_times": {"this_calculation": ["r²SCAN single point, 4 runs (18 atoms): from 6 s (72 k-points, spin-polarised) to 11 s (270 k-points) on 16 vCPUs, summing to 36 s.", "r²SCAN single point (18 atoms, 3×3×3 k-mesh): 3 s on 4 vCPUs (AMD EPYC).", "r²SCAN relaxation, 2 runs (18 atoms, 7 steps): 9 s (72 k-points) and 17 s (45 k-points) on 16 vCPUs (Intel Xeon).", "B3LYP relaxation (18 atoms, 3×3×3 k-mesh, 7 steps): 26 s on 16 vCPUs (AMD EPYC).", "r²SCAN single point with band energies, 2 runs (18 atoms, 72 k-points): 6 s (bands at 30 k-points) and 8 s (bands at 215 k-points) on 16 vCPUs (Intel Xeon).", "B3LYP single point with band energies (18 atoms, 45 k-points, bands at 2 k-points): 27 s on 16 vCPUs (AMD EPYC).", "Together these used 35 vCPU-minutes."]}}